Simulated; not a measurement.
{"formula": "Co2InSnO6", "space_group": "R3", "property": "Bader charges", "method": {"name": "r²SCAN+U (U = 2.3 eV on Co), with Bader's analysis of the density", "program": "our DFT code", "known_error": "In our tests on over 100 crystals, our DFT code's and VASP's mean charges of an element differed by 0.01 e in the median, and by about 0.3 e at most, in perchlorates, where our DFT code's match a calculation with all the electrons."}, "notes": ["Sites are numbered by element in the order of the structure's list, and are given only where an element's atoms differ by 0.05 e or more.", "A Bader charge is not an oxidation state: in a salt it's usually smaller, and in an alloy it also counts how the atoms share the space.", "Our own script averages the atoms' charges, and gives any maximum of the density on a bond between two like atoms of a non-metal or metalloid to those atoms.", "The values leave out spin–orbit coupling.", "The remaining notes are on the crystal's structure and ground state.", "In our tests on oxides, the gap in r²SCAN with a U missed measured ones by 0.5 eV on average, and was about as often too wide as too narrow.", "r²SCAN+U can choose the wrong magnetic order, or give one to a crystal that really has none."], "structure": {"cell": {"a": 5.193, "c": 14.027}, "sites": [["Co", "3a", 0, 0, 0], ["Co", "3a", 0, 0, 0.4822], ["In", "3a", 0, 0, 0.2063], ["Sn", "3a", 0, 0, 0.6926], ["O", "9b", 0.0038, 0.2955, 0.0868], ["O", "9b", 0.0077, 0.6273, 0.2619]], "relaxed_in": "r²SCAN+U (U = 2.3 eV on Co)", "starting_structure": "a calculated one from the Alexandria database"}, "values": {"mean_charges_e": {"Co": 1.46, "In": 1.98, "Sn": 2.54, "O": -1.24}, "charges_of_unlike_sites_e": {"Co1": 1.53, "Co2": 1.4}, "mean_basin_volumes_Å3": {"Co": 8.4, "In": 11.7, "Sn": 10.2, "O": 11.8}}, "ground_state": {"method": "r²SCAN+U", "program": "our DFT code", "energy_above_hull_meV_per_atom": 62, "magnetic_order": "ferromagnetic"}, "run_times": {"this_property": ["Our DFT code, r²SCAN+U single point with Bader charges (10 atoms, 8×8×8 k-mesh, spin-polarised): 38 s on 16 vCPUs (Intel Xeon)."]}}